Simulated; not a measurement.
{"fragment": "N", "formula": "N", "covered_by": "cod*, 2 in the cell, or 1.3 a nm²", "abbreviations": {"cod": "1,5-cyclooctadiene, C8H12"}, "face": "Ru(0001)", "about": "Part of a network of reactions for the thermal atomic layer deposition of Ru on itself. The slab was cut from the crystal at rev-vdW-DF2's lattice (a = 2.711, c = 4.276 Å), and is 6.4 Å thick, with its lowest 50% of atoms held. In rev-vdW-DF2's tests of this slab with Cl, CO and an adatom, a finer k-mesh than the energies' moved an energy of adsorption by up to 0.01 eV (0.5%), a wider cell (where the site was the same) by 0.01 eV (0.6%), and more held layers by 0.07 eV (3.3%), where the percentages are of those energies' mean size.", "method": "Plane-wave PAW DFT in our DFT code. rev-vdW-DF2 made the structures and vibrations, from starts that learned potentials proposed, and r²SCAN+rVV10, optB88-vdW and RPBE are single points on those structures. optB88-vdW is close kin to rev-vdW-DF2, so their agreement shows little. RPBE has no dispersion, so it binds large fragments too weakly, to the slab and to each other. A star marks what is adsorbed. Energies are electronic, with no zero-point energy unless they say so. PET-MAD ran with D3 dispersion. The slab is Ru100, with its lowest 50 atoms held, in a cell of 1.59 nm² by 25 Å, with a dipole correction. Its k-mesh is 2×2 shifted for structures and 3×3 shifted for energies, which are extrapolated from a Gaussian smearing of 0.2 eV. Each energy had a search for lower electronic states. rev-vdW-DF2's also tested for a magnet, and the other methods have spin only where it found one. In a bond or a structure the slab's atoms are marked (s) and the layer's (l), and z is from the slab's highest atom under the layer alone. Atoms count as bonded within 1.22 times the sum of their covalent radii plus 0.1 Å, and hollows of different stacking aren't told apart. Wavenumbers are with the slab held still, so by the reduced mass the stretch of a bond to one of its atoms is too low, by up to about half where that atom is much the lighter. The layer is held still too, so the stretch of a heavy atom's bond to one of its light atoms can be several times too low. The layer's copies are spectators, and whatever the equation names is added to them. Every structure has that same count, which stay whole on the slab but are arranged anew, and its energy is taken against the layer alone, as its own search arranged it, which needn't be the lowest way. What is added can squeeze the spectators into the rest of a small cell, which can cost more than on a wide face at this coverage. Only a metal atom that is added, bare or in a complex, may bond to spectators, and not if one of its ligands is their like. Any other bond to one counts as another species, and so as another step. Whether such a layer would form, or last at a process's temperature, isn't tested here.", "the_layer_alone_in_rev-vdW-DF2": {"copies_by_their_bonds": {"C to 2 Ru (×4); H to 1 Ru (×4)": 1, "C to 1 Ru (×4); H to 1 Ru (×2)": 1}}, "known_errors": ["Against 9 binding energies of H, O and small molecules on Ru, Rh and Ir, derived from measurements, the mean absolute error was 0.33 eV (29% of the mean size) in rev-vdW-DF2, 0.49 (43%) in r²SCAN+rVV10, 0.33 (29%) in optB88-vdW and 0.29 (25%) in RPBE. In rev-vdW-DF2, all of them were too strong. RPBE's error is mostly that of NH₃ and two alkanes, which it binds too weakly or not at all. In rev-vdW-DF2, 7 differences between them of over 0.2 eV (0.61 on average) were 25% off, and 100% had the right sign. So rev-vdW-DF2 missed our pass mark (0.2 eV and 25%, with differences under 50% off and 85% right in sign). Trends between faces are barely tested. No measured case had a halogen, a precursor or a large ligand, or was on Mo or a compound.", "That check is of clean faces. Among spectators only two values were checked, water's binding among O on Ru and CO's barrier to burning among O on Rh (with 0.44 of a layer, against the measured 0.5), and the mean absolute error was 0.18 eV (20% of the mean size) in rev-vdW-DF2, 0.33 (37%) in r²SCAN+rVV10, 0.18 (21%) in optB88-vdW and 0.27 (30%) in RPBE. These are too few for a pass.", "A lower arrangement may exist. A fragment that is no step's reactant has seldom had such a start.", "Of 161 random states and tops on covered faces, a search twice as long from another seed found one lower by over 0.1 eV for 29 (18%), by 1.12 eV at most, and only a higher one for 25. It found one for 1 of the 2 that had none.", "In 14 random cases with no spin in the narrower cells, VASP's r²SCAN+rVV10 gave the saddles' heights over their two ends within 0.008 eV of this program's on average (1.0% of their mean size), and 0.04 eV at worst."], "search": "The learned potential PET-MAD relaxed 73 starts, and then 32 changes to the lowest. Some were set aside, as a spectator broke up (7 starts). Another learned potential relaxed the lowest again. DFT relaxed 4 of the proposed structures.", "reaction": "NH3(g) → N* + 1.5 H2(g)", "its_energy_eV": {"covered": {"rev-vdW-DF2": -0.38, "r²SCAN+rVV10": -0.39, "optB88-vdW": -0.46, "RPBE": 0.12, "range": "0.58 eV, 172% of their mean size (0.08 eV without RPBE)", "signs": "differ, but only by RPBE's"}, "clean": {"rev-vdW-DF2": -0.37, "r²SCAN+rVV10": -0.38, "optB88-vdW": -0.38, "RPBE": 0.05}}, "rise_from_the_clean_face_eV": {"rev-vdW-DF2": 0.0, "r²SCAN+rVV10": -0.01, "optB88-vdW": -0.08, "RPBE": 0.06, "range": "0.14 eV, of values near zero (0.08 eV without RPBE)", "signs": "differ, but only by RPBE's"}, "in_rev-vdW-DF2": {"bonded": "N to 3 Ru", "bonded_on_the_clean_face": "N to 3 Ru", "bonds_to_the_slab_Å": {"N1–Ru(s)": [1.92, 1.92, 1.92]}, "bader_charge_e": -0.89, "work_function_eV": {"the_layer_alone": 3.68, "with_it": 3.69}, "wavenumbers_cm-1": "475 478 541", "to_the_nearest_spectators_Å": ["N1–H(l) 3.91", "N1–H(l) 4.70"], "structure_Å": "N1 0.00 0.00 0.58; Ru(s) -1.42 -0.82 -0.42; Ru(s) 1.42 -0.82 -0.41; Ru(s) -0.01 1.64 -0.41; H(l) -3.38 1.68 1.57; H(l) 1.05 4.48 1.58"}, "notes": ["Some of the clean face's values are from a cell of another width."], "run_times": ["a search for a fragment's layers with the learned potential PET-MAD (260 atoms): 7,534 s on 16 vCPUs (AMD EPYC).", "anneals by molecular dynamics, and relaxations with a learned potential, and not DFT (140 atoms): 61 s on one shared H100.", "relaxations with a learned potential, and not DFT, 2 runs (140 to 141 atoms): 1 s each on one shared H100.", "rev-vdW-DF2 relaxation of a slab in our DFT code, 9 runs (140 to 141 atoms): 186 to 499 s each on 16 vCPUs (AMD EPYC, Intel Xeon).", "rev-vdW-DF2 single point on a slab in our DFT code, with a search for lower electronic states, 3 runs (140 to 141 atoms): 154 to 3,704 s each on 16 vCPUs (AMD EPYC, Intel Xeon).", "a search for a fragment's poses with the learned potential PET-MAD (101 atoms): 87 s on 16 vCPUs (Intel Xeon).", "a search for a fragment's poses among spectators with the learned potential PET-MAD (141 atoms): 411 s on 16 vCPUs (Intel Xeon).", "r²SCAN+rVV10 single point on a slab in our DFT code, with a search for lower electronic states, 2 runs (140 to 141 atoms): 619 to 708 s each on 16 vCPUs (AMD EPYC, Intel Xeon).", "optB88-vdW single point on a slab in our DFT code, with a search for lower electronic states, 2 runs (140 to 141 atoms): 165 to 549 s each on 16 vCPUs (AMD EPYC, Intel Xeon).", "RPBE single point on a slab in our DFT code, with a search for lower electronic states, 2 runs (140 to 141 atoms): 106 to 198 s each on 16 vCPUs (AMD EPYC, Intel Xeon).", "rev-vdW-DF2 force constants of an adsorbate by finite differences in our DFT code (141 atoms): 216 s on 16 vCPUs (AMD EPYC)."]}